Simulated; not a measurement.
{"formula": "V3Ru", "space_group": "Cmcm", "property": "plasma frequency and Fermi velocity", "method": {"name": "r²SCAN", "program": "The DFT code and BoltzTraP2 26.3.1", "known_error": "In our tests on 28 metals, its plasma frequencies missed the measured ones by 13% in the median and were mostly too high, most of all in the magnets Fe and FeSn, at 1.7 and 2.6 times the measured."}, "notes": ["BoltzTraP2 interpolated the bands from 6540 irreducible k-points. The sums over the Fermi surface are at 300 K, without spin–orbit coupling. The plasma frequency is Drude's, unscreened. All electrons are taken to have one mean free path λ, which isn't calculated. Correlations that make electrons heavier are left out."], "values": {"plasma_frequency_eV": 4.87, "rms_fermi_velocity_1e5_m_per_s": 4.9, "resistivity_times_mean_free_path_1e-16_ohm_m2": 11.1, "lowest_plasma_frequency_eV": 4.38, "highest_plasma_frequency_eV": 5.13, "resistivity_times_mean_free_path_along_best_axis_1e-16_ohm_m2": 10.0, "resistivity_times_mean_free_path_along_worst_axis_1e-16_ohm_m2": 13.1}, "structure": {"cell": {"a": 5.965, "b": 8.395, "c": 4.204}, "sites": [["V", "4c", 0, 0.1216, 0.25], ["V", "8g", 0.2463, 0.8753, 0.25], ["Ru", "4c", 0, 0.6266, 0.25]], "relaxed_in": "r²SCAN", "starting_structure": "a calculated one from the Open Quantum Materials Database"}, "ground_state": {"method": "r²SCAN", "program": "dft", "energy_above_hull_meV_per_atom": 0, "magnetic_order": "none"}, "notes_on_the_results": {"notes": ["The plasma frequency is 5.13 eV along c, 5.08 along a and 4.38 along b, with a root mean square of 4.87.", "The resistivity times λ is 10.0 × 10⁻¹⁶ Ω m² along c, 10.6 along a and 13.1 along b, with a harmonic mean of 11.1."]}, "run_times": {"this_property": ["r²SCAN single point with band energies (8 atoms, 420 k-points, bands at 128 k-points): 19 s on 4 vCPUs (AMD EPYC).", "r²SCAN single point with band energies, 13 runs (8 atoms, 420 k-points): from 7 s (bands at 324 k-points) to 24 s (bands at 1,308 k-points) on 16 vCPUs, summing to 3.4 min.", "BoltzTraP2, band interpolation and Boltzmann transport, 4 runs (8 atoms, 10 bands): from 9 s (128 irreducible k-points) to 34 s (2,253 irreducible k-points) on 4 vCPUs (AMD EPYC), summing to 63 s.", "BoltzTraP2, band interpolation and Boltzmann transport (8 atoms, 10 bands, 6,540 irreducible k-points): 2.7 min on 32 vCPUs (Intel Xeon).", "Together these used 2.4 vCPU-hours."]}}